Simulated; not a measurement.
{"material": "amorphous SiO₂/largely crystalline HfO₂ with an oxide layer of 75% Ce and 25% Sc", "family": "dipole layers between amorphous silica and largely crystalline hafnia", "design": {"dopant": "Ce", "codopant": "Sc", "share": 25}, "added_cations_1e14_per_cm2": {"Ce": 5.44, "Sc": 1.81}, "method": "Learned potentials made this structure. NEP89 quenched the two films, and PET-MAD relaxed them, and then, with every mass set to 25 u, melted the middle of the stack at 5000 K, held it at 3200 K for 4.5 ps, cooled it to 1400 K in 9 ps and then to 100 K, and relaxed it. r²SCAN at 500 eV (PAW, Γ point, dipole correction) then relaxed it for up to 12 steps, towards 0.12 eV/Å. Atoms tagged 0 stayed where the potentials put them, and those tagged 2 moved as one body. The undoped stacks' and crystalline oxides' values were calculated beforehand in the DFT code, with the same PAW files. A threshold shift is the vacuum step of a blank, which is the same stack with a layer of HfO₂, less this stack's.", "check_against_measurements": "This method missed its check: for six elements, differences between mean shifts were 0.32 V off, where 0.25 was allowed and predicting no change gives 0.44. That supports a large change's direction, and not its size. The other quantities are unchecked. No measured shift was compared for Ce. Measured with Sc alone, in other stacks: −0.05 V for a whole film of its oxide, with fixed charge taken out (Adachi et al., ECS Transactions 11(4), 157, 2007).", "limits": "There is no silicon channel, gate metal or fixed charge, and the layer was put at the interface by hand. The potentials have no explicit long-range electrostatics. PET-MAD's energies favour large dipoles more than r²SCAN's do, so it probably exaggerates differences between layers. The slab's free faces can set its gap. The melt's height is fixed by an assumed volume for each oxide, which the added thickness mostly repeats.", "note": "This is one small glass. Its step scatters from glass to glass by 0.6 to 1.2 V, depending on the layer, so only the mean of many is a prediction. A state's shares are as the DFT code divides it among the atoms, and another division would give other shares.", "zero_of_the_shifts": "The blank only adds HfO₂ to HfO₂, which should shift nothing, yet its vacuum step lies 0.26 ± 0.05 V from that of the stack with no layer, for an unknown cause. So the zero of these shifts is unsure by about that much, and those from the blank were mostly more negative than the measured ones.", "threshold_shift_of_all_cells_V": {"mean": -0.376, "standard_error": 0.057, "cells": 125, "mean_from_the_stack_with_no_layer": -0.111}, "r2SCAN": {"vacuum_step_hafnia_less_silica_eV": -1.81, "slab_gap_eV": 1.295, "highest_filled_state_shares": {"Si": 0.02, "O": 0.94, "Hf": 0.0, "Ce": 0.02, "Sc": 0.02}, "lowest_empty_state_shares": {"Si": 0.0, "O": 0.04, "Hf": 0.0, "Ce": 0.96, "Sc": 0.0}, "threshold_shift_V": 0.336, "largest_force_left_eV_per_angstrom": 1.159, "dopants": {"Ce": {"effective_coordination_number": 5.24, "oxygen_bond_angstrom": 2.254, "share_of_its_oxygens_on_Si": 0.47, "share_of_its_oxygens_on_Hf": 0.57}, "Sc": {"effective_coordination_number": 3.57, "oxygen_bond_angstrom": 1.987, "share_of_its_oxygens_on_Si": 0.57, "share_of_its_oxygens_on_Hf": 0.43}}, "Si_O_Si_bridges": 39, "oxygens_on_one_Si": 19, "O_O_bonds": 0}, "structure_from_the_learned_potentials": {"cell_angstrom": [10.5, 10.5, 29.0], "elements": "Si Si O O O O O Si O O Si O O O Si O O O Si O O Si Si O O O O Si O O O O Si O Si O Si O Si O O O O O Si O Si Si Si O O Si Si O O O O O O Si O O O O O Si O Si Si O Si O O O O Hf O Hf Hf Hf O O O O O O Hf Hf Hf O O O Hf Hf Hf O O O O O Hf O O O O Hf Hf O O Hf O Hf O O O Hf Hf O O O Hf Hf O O Hf O Hf Hf O Hf O Hf O O O O O O O O O O O O O Ce O O Ce Ce O O O Sc O O O O Ce O O Ce Ce O O Sc O", "tags": "00011101010000001100100100011011000111101101111110000000010110110001011022212212211211211212211211212222111122221212121212111122212211111111222211111111111111111111111", "positions_angstrom": [[7.484, 8.54, 6.06], [7.099, 0.85, 6.049], [1.597, 6.34, 5.718], [6.738, 4.673, 14.364], [7.294, 2.144, 13.849], [5.046, 1.058, 14.649], [4.735, 9.194, 8.727], [2.655, 3.54, 14.098], [6.748, 2.186, 5.182], [10.304, 5.73, 16.979], [2.865, 2.581, 6.185], [6.34, 3.605, 7.293], [8.898, 7.745, 6.107], [1.711, 3.65, 5.748], [1.023, 4.974, 6.36], [5.766, 0.5, 6.948], [10.336, 2.41, 11.544], [2.762, 7.605, 12.376], [5.43, 6.338, 5.824], [4.28, 2.982, 5.545], [8.014, 4.531, 11.709], [6.027, 9.98, 8.199], [9.657, 0.68, 7.879], [9.716, 6.327, 10.391], [5.428, 6.012, 7.439], [2.886, 7.628, 7.675], [1.308, 4.886, 7.962], [1.999, 8.77, 11.529], [5.425, 4.564, 11.996], [9.919, 5.189, 6.168], [6.608, 0.182, 9.558], [3.619, 4.029, 10.026], [6.574, 5.019, 8.076], [10.076, 2.051, 8.673], [5.82, 3.424, 5.752], [1.844, 2.092, 9.989], [5.836, 1.246, 10.547], [2.373, 1.925, 14.144], [7.869, 3.491, 14.554], [6.456, 7.503, 5.394], [5.817, 0.748, 12.084], [1.702, 6.083, 10.275], [7.07, 8.876, 7.608], [4.595, 6.247, 13.666], [6.645, 4.158, 10.984], [6.437, 5.042, 9.654], [5.314, 4.821, 13.631], [8.388, 9.242, 13.407], [6.28, 0.86, 13.656], [3.097, 2.569, 7.785], [2.08, 8.963, 5.589], [1.762, 10.338, 6.419], [2.645, 7.499, 6.07], [8.332, 1.097, 7.069], [2.472, 10.2, 7.863], [7.482, 9.965, 5.248], [10.321, 6.966, 8.118], [2.618, 8.748, 10.059], [4.007, 6.961, 5.381], [0.5, 5.729, 9.224], [4.81, 2.479, 17.137], [2.395, 1.121, 5.664], [9.472, 10.002, 8.984], [4.376, 1.495, 9.889], [0.201, 0.15, 6.748], [9.241, 6.435, 6.997], [7.943, 5.784, 7.688], [0.318, 2.6, 9.992], [3.154, 8.936, 8.597], [0.002, 4.202, 9.891], [3.265, 2.602, 9.397], [5.884, 4.93, 5.096], [5.639, 4.225, 21.887], [5.641, 7.726, 21.881], [8.167, 0.732, 22.082], [7.364, 7.749, 19.519], [8.164, 7.73, 22.078], [4.382, 0.725, 23.465], [5.48, 0.502, 19.738], [9.632, 4.228, 23.477], [2.912, 7.722, 22.072], [3.466, 9.654, 17.109], [4.924, 2.57, 19.824], [0.392, 0.738, 21.883], [9.209, 10.385, 12.555], [6.061, 0.259, 17.85], [4.384, 4.223, 23.47], [3.324, 0.399, 15.43], [1.981, 10.171, 18.438], [5.672, 2.477, 23.844], [8.044, 3.297, 16.188], [0.388, 4.225, 21.894], [9.633, 7.728, 23.466], [6.77, 2.25, 17.584], [8.598, 5.349, 17.878], [3.233, 2.471, 23.899], [3.873, 6.87, 16.298], [4.27, 3.72, 14.161], [0.424, 9.48, 23.828], [3.501, 0.632, 19.301], [1.801, 9.476, 22.36], [0.39, 7.724, 21.883], [2.916, 0.728, 22.074], [3.234, 9.473, 23.886], [6.702, 6.015, 20.302], [8.88, 0.456, 19.406], [3.291, 2.63, 18.445], [1.505, 6.971, 15.091], [8.483, 5.983, 23.898], [9.636, 0.729, 23.468], [5.643, 0.735, 21.885], [1.797, 2.475, 22.373], [9.218, 6.337, 19.508], [5.672, 9.476, 23.832], [1.856, 2.709, 20.254], [7.049, 5.978, 22.37], [0.604, 4.143, 19.774], [8.164, 4.229, 22.09], [2.001, 4.173, 15.434], [3.234, 5.978, 23.896], [5.433, 4.51, 19.716], [7.051, 9.48, 22.369], [9.494, 3.613, 18.73], [4.43, 9.111, 14.866], [3.3, 7.602, 14.366], [1.524, 3.75, 17.976], [4.381, 7.723, 23.46], [1.796, 5.973, 22.372], [8.485, 9.479, 23.896], [0.329, 7.72, 19.669], [0.423, 5.98, 23.844], [7.048, 2.479, 22.375], [7.057, 9.694, 20.292], [1.753, 9.687, 14.85], [6.814, 4.183, 18.327], [9.299, 8.66, 14.614], [1.421, 5.99, 20.056], [1.002, 8.325, 17.785], [8.536, 1.044, 17.563], [2.193, 1.35, 17.029], [8.485, 2.478, 23.904], [5.672, 5.977, 23.837], [0.424, 2.475, 23.847], [2.913, 4.224, 22.088], [7.447, 7.082, 17.63], [0.561, 0.77, 13.141], [0.26, 0.787, 18.737], [9.323, 3.953, 14.001], [10.026, 4.757, 12.116], [9.135, 8.428, 10.4], [2.072, 4.337, 12.762], [5.444, 8.297, 18.898], [7.267, 1.765, 19.719], [3.139, 5.4, 11.338], [0.407, 8.517, 11.466], [10.271, 1.268, 15.141], [8.031, 8.149, 12.245], [1.616, 9.227, 20.205], [5.355, 8.538, 16.896], [7.074, 9.983, 14.046], [2.147, 10.251, 12.17], [2.062, 5.725, 16.918], [10.426, 2.277, 16.855], [9.19, 8.942, 19.396], [3.81, 4.717, 18.676], [0.384, 8.454, 15.702], [6.675, 2.623, 10.527]]}, "structure_after_r2SCAN": {"cell_angstrom": [10.5, 10.5, 29.0], "elements": "Si Si O O O O O Si O O Si O O O Si O O O Si O O Si Si O O O O Si O O O O Si O Si O Si O Si O O O O O Si O Si Si Si O O Si Si O O O O O O Si O O O O O Si O Si Si O Si O O O O Hf O Hf Hf Hf O O O O O O Hf Hf Hf O O O Hf Hf Hf O O O O O Hf O O O O Hf Hf O O Hf O Hf O O O Hf Hf O O O Hf Hf O O Hf O Hf Hf O Hf O Hf O O O O O O O O O O O O O Ce O O Ce Ce O O O Sc O O O O Ce O O Ce Ce O O Sc O", "tags": "00011101010000001100100100011011000111101101111110000000010110110001011022212212211211211212211211212222111122221212121212111122212211111111222211111111111111111111111", "positions_angstrom": [[7.484, 8.54, 6.06], [7.099, 0.85, 6.049], [1.597, 6.34, 5.718], [6.607, 4.688, 14.285], [7.182, 2.166, 13.549], [5.16, 1.092, 14.752], [4.735, 9.194, 8.727], [2.566, 3.432, 13.934], [6.748, 2.186, 5.182], [9.735, 5.493, 16.782], [2.865, 2.581, 6.185], [6.34, 3.605, 7.293], [8.898, 7.745, 6.107], [1.711, 3.65, 5.748], [1.023, 4.974, 6.36], [5.766, 0.5, 6.948], [10.269, 2.349, 11.519], [2.726, 7.488, 12.289], [5.43, 6.338, 5.824], [4.28, 2.982, 5.545], [7.954, 4.473, 11.738], [6.027, 9.98, 8.199], [9.657, 0.68, 7.879], [9.831, 6.321, 10.456], [5.428, 6.012, 7.439], [2.886, 7.628, 7.675], [1.308, 4.886, 7.962], [2.035, 8.741, 11.512], [5.352, 4.84, 11.941], [9.919, 5.189, 6.168], [6.595, 0.213, 9.557], [3.655, 3.962, 10.013], [6.574, 5.019, 8.076], [10.076, 2.051, 8.673], [5.82, 3.424, 5.752], [1.827, 2.061, 10.011], [5.736, 1.229, 10.528], [2.278, 1.821, 14.057], [7.695, 3.465, 14.373], [6.456, 7.503, 5.394], [5.596, 0.701, 12.052], [1.803, 6.146, 10.149], [7.07, 8.876, 7.608], [4.415, 6.265, 13.877], [6.557, 4.201, 11.003], [6.453, 5.053, 9.651], [5.162, 4.9, 13.594], [8.132, 9.153, 13.14], [6.191, 0.863, 13.558], [3.097, 2.569, 7.785], [2.08, 8.963, 5.589], [1.762, 10.338, 6.419], [2.645, 7.499, 6.07], [8.332, 1.097, 7.069], [2.472, 10.2, 7.863], [7.482, 9.965, 5.248], [10.321, 6.966, 8.118], [2.553, 8.728, 10.02], [4.007, 6.961, 5.381], [0.538, 5.74, 9.219], [4.054, 1.974, 16.816], [2.395, 1.121, 5.664], [9.472, 10.01, 8.98], [4.306, 1.401, 9.821], [0.201, 0.15, 6.748], [9.241, 6.435, 6.997], [7.943, 5.784, 7.688], [0.314, 2.581, 9.994], [3.154, 8.936, 8.597], [0.08, 4.199, 9.93], [3.242, 2.554, 9.383], [5.884, 4.93, 5.096], [5.041, 3.983, 21.555], [5.043, 7.484, 21.548], [7.568, 0.49, 21.749], [6.81, 7.476, 19.287], [7.565, 7.488, 21.746], [3.784, 0.483, 23.132], [4.896, 0.286, 19.432], [9.034, 3.986, 23.144], [2.314, 7.48, 21.739], [2.988, 9.5, 16.915], [4.316, 2.334, 19.509], [-0.206, 0.496, 21.551], [9.026, 10.223, 12.271], [5.507, -0.052, 17.538], [3.786, 3.981, 23.138], [3.207, 0.438, 15.445], [1.44, 9.921, 18.154], [5.074, 2.235, 23.512], [7.684, 3.096, 15.978], [-0.21, 3.984, 21.561], [9.034, 7.487, 23.133], [6.164, 1.911, 17.057], [8.008, 5.044, 17.596], [2.635, 2.229, 23.567], [3.33, 6.844, 16.218], [4.189, 3.634, 13.901], [-0.174, 9.238, 23.495], [2.904, 0.396, 19.088], [1.202, 9.234, 22.028], [-0.208, 7.482, 21.55], [2.318, 0.487, 21.742], [2.635, 9.231, 23.553], [6.15, 5.697, 19.957], [8.223, 0.169, 18.995], [2.6, 2.396, 18.248], [1.106, 6.805, 14.84], [7.884, 5.742, 23.566], [9.038, 0.488, 23.136], [5.045, 0.494, 21.553], [1.198, 2.234, 22.041], [8.676, 6.011, 19.268], [5.074, 9.235, 23.5], [1.21, 2.491, 19.923], [6.45, 5.736, 22.037], [-0.048, 3.963, 19.449], [7.566, 3.987, 21.758], [1.956, 4.121, 15.257], [2.636, 5.736, 23.564], [4.87, 4.229, 19.336], [6.453, 9.238, 22.036], [8.86, 3.317, 18.472], [4.16, 9.148, 14.757], [2.913, 7.63, 14.308], [0.895, 3.53, 17.665], [3.783, 7.481, 23.127], [1.198, 5.731, 22.04], [7.887, 9.237, 23.564], [-0.252, 7.469, 19.345], [-0.176, 5.738, 23.512], [6.45, 2.238, 22.043], [6.525, 9.476, 19.97], [1.484, 9.48, 14.636], [6.134, 3.848, 17.854], [8.978, 8.426, 14.294], [0.873, 5.768, 19.693], [0.501, 8.076, 17.479], [7.93, 0.767, 17.141], [1.59, 1.123, 16.833], [7.886, 2.236, 23.571], [5.074, 5.735, 23.504], [-0.174, 2.233, 23.515], [2.314, 3.983, 21.755], [6.87, 6.808, 17.398], [0.491, 0.478, 12.94], [-0.374, 0.493, 18.388], [9.22, 3.918, 14.049], [9.992, 4.662, 12.133], [9.129, 8.408, 10.35], [1.953, 4.23, 12.614], [4.906, 8.066, 18.718], [6.644, 1.51, 19.294], [3.122, 5.354, 11.252], [0.424, 8.675, 11.566], [9.981, 0.931, 14.854], [7.711, 8.117, 11.947], [1.013, 8.979, 19.897], [4.946, 8.306, 16.711], [6.938, 9.967, 13.887], [2.339, 10.179, 12.189], [1.548, 5.574, 16.736], [9.888, 1.98, 16.574], [8.6, 8.648, 18.997], [3.23, 4.451, 18.33], [0.032, 8.343, 15.412], [6.48, 2.655, 10.607]]}, "run_times": ["melt and quench of 2 cells with the learned potential PET-MAD, 64 runs (167 atoms): 2,553 to 7,236 s each on 4 vCPUs (AMD EPYC, Intel Xeon).", "r²SCAN relaxation, 128 runs (167 atoms): 514 to 8,829 s each on 16 vCPUs (AMD EPYC, Intel Xeon).", "HSE06 single point, 4 runs (167 atoms): 463 to 1,348 s each on 16 vCPUs (AMD EPYC, Intel Xeon)."]}